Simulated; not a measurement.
{"formula": "Eu2VSbO7", "space_group": "Ima2", "property": "band gap", "method": {"name": "HSE06, without phonons or spin–orbit coupling", "program": "dft", "known_error": "In our tests on 44 magnetic insulators of 3d metals, HSE06 missed the measured gap, mostly an edge of absorption, by 0.7 eV on average, and was usually too wide."}, "notes": ["The least direct gap is taken within one spin.", "HSE06's band edges were sought on its k-mesh, at points where the ground state's bands lie at or near their edges, and where its own levels pointed to a narrower gap. So a place that symmetry doesn't fix is usually taken from those bands, and is only rough.", "HSE06 can hold up moments and open a false gap in a compound that is really a metal, as many with one d electron or a mixed valence are.", "HSE06 with spin–orbit coupling isn't set up here for magnets.", "Spin–orbit coupling, which is left out, splits a partly filled f shell, and may change this gap markedly.", "Coordinates of k are in the reciprocal axes of the conventional cell.", "The remaining notes are on the crystal's structure and ground state.", "r²SCAN can make the volume of a compound of divalent Eu 5% too small. It also binds trivalent Eu too weakly, by about 0.6 eV for each Eu atom beyond its usual error, in our test against measurement.", "r²SCAN can give a metal moments that are too large, or that the real one lacks, and can choose the wrong order."], "caution": "Some of these results are doubtful; see the notes after them.", "values": {"band_gap_eV": 0.18, "gap_type": "indirect, but nearly direct", "valence_top_at": "near k = (0.5, 0.5, 0.5)", "conduction_bottom_at": "zone-boundary point k = (0, 0.5, 0.5)", "least_direct_gap_eV": 0.21, "least_direct_gap_at": "zone-boundary point k = (0, 0.5, 0.5)", "band_gap_with_spin_orbit_eV": null}, "structure": {"cell": {"a": 7.391, "b": 10.363, "c": 7.266}, "sites": [["Eu", "4a", 0, 0, 0], ["Eu", "4b", 0.25, 0.2496, 0.2504], ["V", "4b", 0.25, 0.7463, 0.7333], ["Sb", "4a", 0, 0, 0.5], ["O", "4b", 0.25, 0.0767, 0.5007], ["O", "4b", 0.25, 0.1231, -0.0002], ["O", "4b", 0.25, 0.6844, 0.5043], ["O", "8c", 0.0474, 0.6258, 0.8004], ["O", "8c", 0.0514, 0.625, 0.2]], "relaxed_in": "r²SCAN", "starting_structure": "a guess, made by putting other elements into another crystal's structure, and relaxing or resizing it with learned potentials"}, "ground_state": {"method": "r²SCAN", "program": "dft", "energy_above_hull_meV_per_atom": 13, "band_gap_eV": 0.0, "band_gap_with_spin_orbit_eV": 0.0, "magnetic_order": "ferromagnetic"}, "notes_on_the_results": {"notes": ["Both edges belong to the majority spin.", "HSE06's state is the lower of two that were found with the d or f orbitals filled differently, by 2 meV per atom.", "The remaining notes are on the crystal's structure and ground state.", "Its Eu has a moment of about 6 μB, which marks it as trivalent, or nearly so. The real trivalent ion has no moment in its ground state, since its orbital moment, which is left out here, cancels its spin. r²SCAN also puts its one empty majority-spin 4f level at or just above the Fermi level, which closes any real gap or makes it far too narrow.", "The ground state's Fermi level lies about 0.1 eV above a gap of about 0.4 eV, with 2 electrons between them for every 22 atoms. r²SCAN puts europium's filled 4f states too high, which often closes a gap, and then makes its magnetic order unreliable. In that functional the crystal's electrons nearly fill whole bands, so the real one may well be a semiconductor."]}, "run_times": {"this_property": ["HSE06 single point with band energies (22 atoms, 4×4×4 k-mesh, bands at 7 k-points, spin-polarised): 7.5 min on 16 vCPUs (Intel Xeon).", "HSE06 single point with band energies, 2 runs (22 atoms, 4×4×4 k-mesh, bands at 7 k-points, spin-polarised): 4.0 to 4.3 min each on 32 vCPUs (Intel Xeon).", "PBEsol+U single point (22 atoms, 2×2×2 k-mesh, spin-polarised): 80 s on 4 vCPUs (Intel Xeon).", "PBEsol+U search for the lowest filling of the orbitals (22 atoms, 2×2×2 k-mesh, spin-polarised, light settings): 20 min on 4 vCPUs (Intel Xeon).", "PBEsol+U single point (22 atoms, 2×2×2 k-mesh, spin-polarised): 24 s on 4 vCPUs (Intel Xeon).", "Together these used 7.9 vCPU-hours."]}}